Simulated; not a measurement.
{"formula": "TlAg(CO3)2", "space_group": "R-3", "property": "effective masses", "method": {"name": "r²SCAN without spin–orbit coupling or phonons, as the bare bands' conductivity masses, averaged over each edge's carriers at 300 K", "program": "The DFT code and BoltzTraP2 26.3.1"}, "notes": ["A carrier's mass is the harmonic mean over directions.", "The distance to the next band is the least at one k-point, among the states within 0.1 eV of the edge.", "Spin–orbit coupling on its heavy atoms can change the masses markedly.", "Coordinates of k are in the reciprocal axes of the conventional cell.", "The remaining notes are on the crystal's structure and ground state.", "r²SCAN puts Cu's and Ag's filled d levels too high, so such a compound's gap is typically 0.8 to 1.5 eV too narrow, and can close."], "caution": "Some of these results are doubtful; see the notes after them.", "values": {"electron_mass_mₑ": 0.81, "electron_masses_by_direction_mₑ": {"in the ab plane": 0.59, "along c": 3.2}, "electron_density_of_states_mass_mₑ": 1.0, "effective_density_of_conduction_states_at_300_K_per_cm3": 2.5e+19, "conduction_bottom_at": "Γ", "distance_to_the_next_conduction_band_eV": 2.59, "hole_mass_mₑ": 6.3, "hole_masses_by_direction_mₑ": {"in the ab plane": 6.6, "along c": 5.7}, "hole_density_of_states_mass_mₑ": 13, "effective_density_of_valence_states_at_300_K_per_cm3": 1.2e+21, "valence_top_at": "zone-boundary point k = (0, 0.5, 1)", "distance_to_the_next_valence_band_eV": 0.0}, "structure": {"cell": {"a": 4.984, "c": 17.207}, "sites": [["Tl", "3a", 0, 0, 0], ["Ag", "3b", 0, 0, 0.5], ["C", "6c", 0, 0, 0.2593], ["O", "18f", 0.0011, 0.2586, 0.7416]], "relaxed_in": "r²SCAN", "starting_structure": "a calculated one from the Alexandria database"}, "ground_state": {"method": "r²SCAN", "program": "dft", "energy_above_hull_meV_per_atom": 0, "magnetic_order": "none"}, "notes_on_the_results": {"notes": ["The gap of these bands, 1.13 eV, is well under HSE06's with spin–orbit coupling, 2.27, so their edges may be other states than the real ones, or have other shapes."], "on_the_method": {"known_error": "We have no test on bands as narrow as its holes', whose masses depend strongly on the functional, and whose real carriers often hop as small polarons."}}, "run_times": {"this_property": ["r²SCAN single point with band energies (10 atoms, 81 k-points, bands at 86 k-points): 10 s on 4 vCPUs (AMD EPYC).", "r²SCAN single point with band energies, 4 runs (10 atoms, 81 k-points): from 7 s (bands at 302 k-points) to 10 s (bands at 320 k-points) on 16 vCPUs (AMD EPYC), summing to 34 s.", "BoltzTraP2, band interpolation and Boltzmann transport (10 atoms, 3 bands, 538 irreducible k-points): 9 s on 4 vCPUs (Intel Xeon).", "Together these used 10 vCPU-minutes."]}}